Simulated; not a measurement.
{"film": "amorphous In–Ga–Zn oxide (In:Ga:Zn = 2:1:3)", "defect": "one F in place of an O", "series": "F atoms in place of O in amorphous In–Ga–Zn oxide (In:Ga:Zn = 2:1:3), from site to site", "method": "Plane-wave PAW DFT in our DFT code, at the one k-point (¼, ¼, ¼) and at the film's own fixed lattice. r²SCAN found the structures, with the middle of a smooth cutoff at 330 eV in the searches and then at 540 eV. HSE06, DD-PBE0 and HISS are single points at those structures, at 510 eV. DD-PBE0 has 1/ε∞ = 0.26 of exact exchange, by the film's calculated ε∞, and HISS is a double range-separated hybrid. An even number of electrons was relaxed without spin, and then tested for a lower magnetic state in r²SCAN, but not in the hybrids. \"HSE06, relaxed\" is no single point, but has each structure converged again in HSE06. At each charge DFT relaxed starting structures about the site. Where a first round of those gave a form of the wanted sort, with an even number of electrons, a learned potential proposed more. The lowest form of that sort was taken, which needn't be the lowest in the cell. Where hops were searched, it then settled, step by step, into any lower minimum that it reaches with its charge kept, either over less than 0.2 eV or, if that minimum is no hop away, by a way no higher than its lowest hop. The film wasn't annealed about it. At +1 it's the ion F⁻ at the chosen O's site, or within 2.5 Å of it. At −1, r²SCAN searched for a form that traps two further electrons on metals, of which one lies within 4.2 Å of that site or of the ion. Where there is none, or the level (+1/−1) lies over the conduction edge, it's a shallow donor as far as this search shows, and any such trap is at most metastable. Its starts had the ion at or beside its site, so that form and level are for an ion that has had no time to diffuse away. Parting into a neutral vacancy and a distant ion is often lower, and is estimated apart, where both were calculated. That adds the vacancy's formation energy to that of the added ion that is its cell's lowest in r²SCAN, with no interaction or barrier. Charge 0 wasn't searched, since all three traps of one electron that we tested gave it to the band in a larger cell. A formation energy has the Fermi level at the same method's conduction edge, counts F from ½F₂ and O from ½O₂ at rest, and has Kumagai and Oba's correction for a charge's images. A level (q/q′) is the Fermi level at which those charges' lowest forms tie. Unless they say otherwise, levels are counted from the same method's conduction edge in the perfect cell, with its atoms at rest, so a positive one is in the band. The valence edge is that cell's highest filled level, and a level under it means that the holes would rather be in the band. Two charges' forms may lie at different places, and what is calculated from both then includes the energy of that move. The edges are from a 2×2×2 mesh through Γ. Electrons that spread over more than a quarter of the atoms are the band's, and give no value. Atoms' charges and spins, lengths and harmonic wavenumbers are r²SCAN's, the last with all but the defect's own atoms held. A free energy adds the ideal gases, those atoms' modes and an O₂'s spin states, less the chosen O's three modes for each O of the film that those atoms include or replace, and no other change in the film's vibrations or edges. To see whether the glass itself had relaxed, each of r²SCAN's forms was undone and relaxed, which can miss a gain. A form one hop away wasn't, and may include one. It's the end of a hop that was recorded, and others may end lower. In, Ga and Zn count as bonded to O, F or N within 2.65, 2.35 and 2.5 Å, and to Cl within 0.35 more. Two anions are bonded within 2.1 Å, or 2.3 with Cl. A metal's count of O leaves out an added O₂. Its bond to O is broken or made if it passes that length by 0.15 Å on both sides. Coordinates are in Å from the middle of the defect's anions, or from the O that has most of a lone hole, as are a form's distances to the chosen site and to other forms. The film's change leaves out any atom that is added or taken out, with its bonds.", "film's_making": "The film is modelled by 7 cubic, periodic and stoichiometric cells of 162 atoms, with no surface and no hydrogen of their own. A learned potential cooled each from a melt, at 10 K/ps from 1,900 to 700 K, at no pressure. 3 more of this film's cells were dropped for beginning to crystallise. r²SCAN relaxed the cells to zero pressure, though a cube keeps a shear stress of about 1 GPa, and aged them: it put a vacancy (neutral, and +2) or a proton at each O, or a hydride beside each metal atom, relaxed, undid that and relaxed again, and kept any form that was over 0.04 eV lower with no O–O or metal–metal bond. A wider search can still find lower ones. A sputtered or ALD film isn't made so, and its structure may differ.", "known_errors": "At 30 sites of ten such defects in three compositions, r²SCAN's search was repeated with up to twice the starts and other random shakes. Of their 55 forms, 51 kept their energy within 0.05 eV. The other four differed by 0.3 to 0.5 eV (20 to 35% of r²SCAN's mean gap), two each way, so a search can miss a lower form. The two that fell were among the five traps beside F or Cl, so the level (+1/−1) may well be too high, there by 0.15 eV. In cells four times as large, relaxed again in r²SCAN at the lower cutoff and with no new search, 55 formation energies moved by 0.13 eV, and 39 levels by 0.12 (root mean squares; both about 9% of that gap). Those of charged added O, of two holes and of two trapped electrons moved by up to 0.5. At the same structures, 16 r²SCAN levels differed in VASP by 0.04 eV, and 47 formation energies by 0.08 (root mean squares; 3 and 6% of that gap). From each method's conduction edge, 27 two-electron levels of added O, and of N, F or Cl in an O's place, lay on average 0.60 eV higher in r²SCAN than in the RPA with G₀W₀'s edge, and 0.42 higher in HSE06 (20 and 14% of G₀W₀'s gap). DD-PBE0's and HISS's differed from the RPA's by 2 and 4% of it (root mean squares).", "lab_check": "No energy or level of this defect in an amorphous film was compared with a measurement, so those and their trends with composition are unchecked. In crystals, the enthalpies of making ZnF₂ and GaF₃ from their metals' oxides and F₂, with O₂ given off, were compared with measured ones, at 298 K and with r²SCAN's harmonic modes. HSE06's were 2.5% off (0.05 eV for each F; a root mean square), within our bar of 0.2 eV, r²SCAN's and DD-PBE0's 3%, and HISS's 6%. In crystalline In₂O₃ and ZnO, r²SCAN's search found no form that traps further electrons. That agrees with measured films of In₂O₃ and (Mg,Zn)O, in which F is a shallow donor, though most of their F gives no carrier. HSE06's gap of amorphous InGaZnO₄ is 21% under measured ones, and DD-PBE0's and HISS's are 8 to 9% over.", "cell": {"atoms": "In24 Ga12 Zn36 O90", "side_Å": 12.63, "film's_density_g/cm³": 6.06}, "site": "cell 2, site 155 (InGaZn2), an O that was chosen at random, apart from its cell's others", "that_O_in_the_perfect_film": {"its_metals_(and_how_many_O_each_has)": "Ga at 1.86 Å (4 O), Zn at 1.99 Å (4 O), Zn at 2.07 Å (4 O), In at 2.24 Å (6 O)", "Bader_charge_e": -1.3, "electron's_potential_energy_over_the_mean_at_O_eV": -0.7, "atoms_within_3.5_Å_of_it_xyz": "O 0.00 0.00 0.00; Ga 0.72 0.69 -1.58; Zn -0.11 1.19 1.59; Zn -1.89 -0.48 -0.69; In 1.11 -1.63 1.07; O 0.79 -0.30 2.76; O 0.68 2.53 -1.43; O 2.56 0.47 -1.49; O -0.90 -2.40 1.60; O -2.25 1.15 -1.69; O 1.03 -2.91 -0.50; O -1.73 -2.16 -1.59; O 0.17 0.12 -3.23; O -2.09 1.61 1.96; O -3.26 -0.91 0.62; Zn -1.29 2.96 -1.19; O 1.16 2.57 2.03"}, "cell's_gap_eV": {"r²SCAN": 1.14, "HSE06": 2.24, "DD-PBE0": 3.03, "HISS": 3.15, "HSE06, relaxed": 2.3}, "calculated_static_permittivity_in_the_correction": 14.4, "charges": [{"charge": "+1", "starting_structures": "26", "it_is": "a fluoride ion", "its_anions": [{"atom": "F", "its_metals_(and_how_many_O_each_has)": "Ga at 1.93 Å (3 O), Zn at 2.16 Å (3 O), Zn at 2.37 Å (3 O), In at 2.56 Å (5 O)", "Bader_charge_e": -0.8}], "from_the_chosen_site_Å": 0.1, "film's_change": {"furthest_move": "Zn by 0.34 Å"}, "atoms_within_3.5_Å_xyz": "F 0.00 0.00 0.00; Ga 0.74 0.69 -1.64; Zn -0.15 1.17 1.82; Zn -2.15 -0.56 -0.81; In 1.20 -1.86 1.28; O 0.67 2.49 -1.34; O 0.77 -0.37 2.78; O 2.54 0.42 -1.43; O -2.23 1.12 -1.66; O 1.04 -2.83 -0.48; O -0.87 -2.45 1.65; O -1.69 -2.20 -1.56; O 0.14 0.07 -3.23; O -2.08 1.53 2.01; Zn -1.29 2.95 -1.14; O 1.18 2.51 2.08; O -3.26 -0.99 0.68", "its_own_atoms'_wavenumbers_cm⁻¹": [380, 232, 194], "formation_energy_eV": {"r²SCAN": -0.41, "HSE06": -0.19, "DD-PBE0": 0.15, "HISS": 0.19, "HSE06, relaxed": -0.16}, "of_which_the_images'_correction_in_r²SCAN_eV": 0.11, "to_add_for_a_free_energy_eV": {"against": "1 bar of F₂ and 0.2 bar of O₂", "100 °C": -0.08, "250 °C": -0.11, "400 °C": -0.14}}, {"charge": "−1", "starting_structures": "43, of which 28 shared their charge with a band, or had no bond to hold it", "it_is": "a fluoride ion, with two electrons trapped near it", "its_anions": [{"atom": "F", "its_metals_(and_how_many_O_each_has)": "Zn at 2.02 Å (3 O), Zn at 2.08 Å (3 O), Zn at 2.19 Å (4 O), Ga at 2.32 Å (3 O)", "Bader_charge_e": -0.82}], "trapped_electrons": {"of_the_highest_filled_level": "In with 4 O has 20% (and gains 0.70 e), Ga with 3 O has 15% (and gains 0.43 e)", "closest_of_those_metals": "In–Ga at 2.68 Å, against 3.54 in the perfect film"}, "from_the_chosen_site_Å": 1.4, "film's_change": {"furthest_move": "O by 0.73 Å", "move_over_0.5_Å": "1 O and 2 In", "bonds_broken": "2 In–O and 1 Zn–O", "bonds_made": "2 In–O, 1 Ga–O and 1 Zn–O"}, "atoms_within_3.5_Å_xyz": "F 0.00 0.00 0.00; Zn 0.67 0.23 1.89; Zn -1.22 -1.52 -0.75; Zn -0.20 1.91 -1.05; Ga 1.76 -0.48 -1.44; O -1.26 0.65 2.20; O 1.72 1.43 -1.40; O -1.79 -0.22 -2.03; O -1.95 2.29 -0.36; In 2.12 -2.20 0.58; O -2.39 -1.88 0.70; Ga -2.76 -0.40 1.75; O -0.37 -3.01 -1.46; O 0.30 3.35 0.37; O 2.08 1.62 2.12; O 1.69 -1.27 2.70; O 1.12 -0.86 -3.16", "its_own_atoms'_wavenumbers_cm⁻¹": [344, 272, 227], "trapped_electrons'_Kohn–Sham_level_from_the_conduction_edge_eV": {"r²SCAN": -0.64, "HSE06": -1.31, "DD-PBE0": -2.05, "HISS": -1.91, "HSE06, relaxed": -1.39}, "formation_energy_eV": {"r²SCAN": 1.24, "HSE06": 1.03, "DD-PBE0": 0.68, "HISS": 0.77, "HSE06, relaxed": 1.0}, "of_which_the_images'_correction_in_r²SCAN_eV": 0.05, "to_add_for_a_free_energy_eV": {"against": "1 bar of F₂ and 0.2 bar of O₂", "100 °C": -0.07}}], "between_the_charges'_forms_in_r²SCAN_Å": {"+1 and −1": 1.3}, "levels_from_the_conduction_edge_eV": {"(+1/−1)": {"r²SCAN": 0.82, "HSE06": 0.61, "DD-PBE0": 0.27, "HISS": 0.29, "HSE06, relaxed": 0.58}}, "stablest_of_these_charges_at_the_conduction_edge,_before_any_hop": {"r²SCAN": "+1", "HSE06": "+1", "DD-PBE0": "+1", "HISS": "+1", "HSE06, relaxed": "+1"}, "those_methods_agree_on_it": true, "formation_energy_of_this_site's_bare_vacancy,_before_any_settling_elsewhere,_by_charge_eV": {"0": {"r²SCAN": 3.4, "HSE06": 3.22, "DD-PBE0": 3.27, "HISS": 3.73, "HSE06, relaxed": 3.13}}, "energy_of_filling_it_from_½F₂,_with_electrons_at_the_conduction_edge_eV": {"from charge 0 to +1": {"r²SCAN": -3.81, "HSE06": -3.42, "DD-PBE0": -3.13, "HISS": -3.54, "HSE06, relaxed": -3.29}}, "if_it_parts_into_that_vacancy_and_a_distant_ion": {"added_ions_compared_in_this_cell": 2, "formation_energy_of_the_lowest_at_−1_eV": {"r²SCAN": -3.37, "HSE06": -3.28, "DD-PBE0": -3.64, "HISS": -3.87, "HSE06, relaxed": -3.3}, "its_sum_with_the_neutral_vacancy's_eV": {"r²SCAN": 0.03, "HSE06": -0.05, "DD-PBE0": -0.37, "HISS": -0.14, "HSE06, relaxed": -0.17}, "that_sum_over_the_searched_form_at_−1_eV": {"r²SCAN": -1.21, "HSE06": -1.08, "DD-PBE0": -1.05, "HISS": -0.92, "HSE06, relaxed": -1.17}, "level_(+1/−1)_with_that_sum,_from_the_conduction_edge_eV": {"r²SCAN": 0.22, "HSE06": 0.07, "DD-PBE0": -0.26, "HISS": -0.17, "HSE06, relaxed": 0.0}, "note": "The bare vacancy is shallow in r²SCAN, so the band may take its electrons."}, "notes": ["In r²SCAN, HSE06, DD-PBE0, HISS and relaxed HSE06 it's a shallow donor here, unless the ion can leave its site behind, and this form at −1 is at most metastable."], "note_on_the_runs": "A run of rough relaxations has up to four, with the time of all and the steps of the longest.", "run_times": ["rough r²SCAN relaxations of a search, in our DFT code, 23 runs (162 atoms): 88 to 1,055 s each on 4 vCPUs (AMD EPYC, Intel Xeon).", "relaxations with a learned potential, and not DFT (162 atoms): 6 s on one shared H100.", "r²SCAN relaxation and single point, in our DFT code, 3 runs (162 atoms): 212 to 406 s each on 8 vCPUs (AMD EPYC, Intel Xeon).", "single points in HSE06, DD-PBE0, HISS, with the search for lower states, in our DFT code, 2 runs (162 atoms): 38 to 67 s each on one H100.", "HSE06 relaxation and single point, in our DFT code, 2 runs (162 atoms): 22 to 34 s each on one H100.", "r²SCAN force constants by finite differences, in our DFT code, 3 runs (162 atoms): 179 to 412 s each on 8 vCPUs (AMD EPYC, Intel Xeon).", "the molecule F₂ in each method, with its modes, in our DFT code (2 atoms): 148 s on 8 vCPUs (AMD EPYC).", "the molecule O₂ in each method, in our DFT code (2 atoms): 46 s on one H200.", "rough r²SCAN relaxations of a search, in our DFT code (162 atoms): 32 s on 8 vCPUs (AMD EPYC).", "single points in HSE06, DD-PBE0, HISS, with the search for lower states, in our DFT code (162 atoms): 574 s on 16 vCPUs (AMD EPYC).", "HSE06 relaxation and single point, in our DFT code (162 atoms): 355 s on 16 vCPUs (AMD EPYC).", "single points in r²SCAN, HSE06, DD-PBE0, HISS, with the search for lower states, in our DFT code (162 atoms): 3,157 s on 32 vCPUs (Intel Xeon).", "single points in HSE06, with the search for lower states, in our DFT code (162 atoms): 38 s on one H100."]}